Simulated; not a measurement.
{"material": "amorphous SiO₂/largely crystalline HfO₂ with an oxide layer of 75% Be and 25% Th", "family": "dipole layers between amorphous silica and largely crystalline hafnia", "design": {"dopant": "Be", "codopant": "Th", "share": 25}, "added_cations_1e14_per_cm2": {"Be": 5.44, "Th": 1.81}, "method": "Learned potentials made this structure. NEP89 quenched the two films, and PET-MAD relaxed them, and then, with every mass set to 25 u, melted the middle of the stack at 5000 K, held it at 3200 K for 4.5 ps, cooled it to 1400 K in 9 ps and then to 100 K, and relaxed it. r²SCAN at 500 eV (PAW, Γ point, dipole correction) then relaxed it for up to 12 steps, towards 0.12 eV/Å. Atoms tagged 0 stayed where the potentials put them, and those tagged 2 moved as one body. The undoped stacks' and crystalline oxides' values were calculated beforehand in the DFT code, with the same PAW files. A threshold shift is the vacuum step of a blank, which is the same stack with a layer of HfO₂, less this stack's.", "check_against_measurements": "This method missed its check: for six elements, differences between mean shifts were 0.32 V off, where 0.25 was allowed and predicting no change gives 0.44. That supports a large change's direction, and not its size. The other quantities are unchecked. No measured shift was compared for Be. No measured shift was compared for Th.", "limits": "There is no silicon channel, gate metal or fixed charge, and the layer was put at the interface by hand. The potentials have no explicit long-range electrostatics. PET-MAD's energies favour large dipoles more than r²SCAN's do, so it probably exaggerates differences between layers. The slab's free faces can set its gap. The melt's height is fixed by an assumed volume for each oxide, which the added thickness mostly repeats.", "note": "This is one small glass. Its step scatters from glass to glass by 0.6 to 1.2 V, depending on the layer, so only the mean of many is a prediction. A state's shares are as the DFT code divides it among the atoms, and another division would give other shares.", "zero_of_the_shifts": "The blank only adds HfO₂ to HfO₂, which should shift nothing, yet its vacuum step lies 0.26 ± 0.05 V from that of the stack with no layer, for an unknown cause. So the zero of these shifts is unsure by about that much, and those from the blank were mostly more negative than the measured ones. This layer's mean shift is negative from the blank and positive from the stack with no layer, so the calculation doesn't show which way it moves a threshold.", "threshold_shift_of_all_cells_V": {"mean": -0.109, "standard_error": 0.065, "cells": 127, "mean_from_the_stack_with_no_layer": 0.157}, "r2SCAN": {"vacuum_step_hafnia_less_silica_eV": -0.169, "slab_gap_eV": 3.943, "highest_filled_state_shares": {"O": 0.96, "Si": 0.0, "Hf": 0.04, "Be": 0.0, "Th": 0.0}, "lowest_empty_state_shares": {"O": 0.4, "Si": 0.02, "Hf": 0.49, "Be": 0.01, "Th": 0.08}, "threshold_shift_V": -0.829, "largest_force_left_eV_per_angstrom": 0.117, "dopants": {"Be": {"effective_coordination_number": 3.41, "oxygen_bond_angstrom": 1.596, "share_of_its_oxygens_on_Si": 0.41, "share_of_its_oxygens_on_Hf": 0.59}, "Th": {"effective_coordination_number": 6.36, "oxygen_bond_angstrom": 2.383, "share_of_its_oxygens_on_Si": 0.27, "share_of_its_oxygens_on_Hf": 0.67}}, "Si_O_Si_bridges": 40, "oxygens_on_one_Si": 16, "O_O_bonds": 0}, "structure_from_the_learned_potentials": {"cell_angstrom": [10.5, 10.5, 28.0], "elements": "O O Si Si Si Si O Si O O O Si O O O O O O O O Si Si Si Si O O O O O O O Si O O O O O O Si O Si O O O Si Si Si Si O O Si Si Si O O O Si O O O O O O Si Si Si O O O O O O Hf O O O Hf O Hf O O Hf Hf O Hf O O O O Hf O Hf Hf O O O O O O O O O O O O O O O O Hf O O Hf Hf O Hf O O O O Hf Hf Hf O Hf Hf Hf Hf O O O O O O Hf O O O O Hf Hf O O Hf Be Be Be O O Th O O Be O O Be Be Th O O O O", "tags": "010000111110011101010010010000100010011011011011111011111011000100110000112111222221222122211122112221212111111212222112121212211211222112112121111111111111111111", "positions_angstrom": [[1.488, 1.186, 6.865], [3.689, 1.394, 9.965], [5.208, 3.607, 6.209], [2.001, 6.512, 8.43], [0.108, 1.765, 7.559], [2.524, 10.424, 6.639], [4.267, 3.107, 11.968], [5.618, 9.124, 11.221], [2.832, 1.029, 12.572], [9.928, 4.602, 16.273], [6.417, 3.366, 13.603], [10.142, 4.735, 7.859], [2.964, 9.984, 8.158], [9.705, 9.023, 10.352], [4.678, 9.455, 9.961], [7.16, 9.123, 10.795], [0.076, 7.246, 5.065], [0.528, 0.672, 16.876], [6.92, 10.474, 6.077], [5.374, 7.557, 11.487], [5.449, 0.636, 6.411], [6.545, 5.991, 6.35], [4.692, 6.13, 11.45], [3.738, 6.014, 6.074], [5.057, 3.62, 7.825], [6.784, 3.872, 9.788], [7.717, 6.801, 5.594], [5.443, 2.107, 5.732], [2.614, 6.814, 5.241], [1.752, 9.341, 5.707], [2.33, 7.166, 9.838], [5.653, 4.68, 8.888], [9.348, 0.839, 7.05], [1.266, 7.563, 7.433], [3.174, 6.423, 12.138], [9.539, 5.99, 7.038], [3.376, 6.123, 7.659], [1.298, 8.48, 11.827], [8.273, 4.109, 10.421], [9.103, 8.836, 6.18], [1.804, 7.02, 11.352], [0.232, 1.654, 9.171], [10.342, 3.314, 7.079], [9.525, 8.868, 13.048], [4.784, 3.454, 13.479], [9.23, 7.217, 5.994], [3.193, 2.058, 11.347], [1.628, 7.376, 16.644], [4.677, 5.365, 10.023], [9.164, 4.585, 9.152], [9.773, 1.484, 10.464], [4.172, 0.146, 9.036], [10.383, 9.327, 11.821], [9.249, 2.894, 11.048], [8.074, 4.97, 11.785], [1.033, 8.782, 16.127], [1.433, 10.304, 15.802], [7.96, 9.428, 8.274], [0.024, 0.579, 11.684], [8.418, 0.75, 10.029], [6.523, 4.466, 5.783], [3.907, 4.44, 5.646], [3.986, 0.092, 5.891], [8.291, 9.65, 9.825], [1.427, 7.761, 5.817], [8.323, 10.082, 6.848], [5.361, 5.359, 12.705], [0.769, 5.783, 11.477], [5.176, 6.732, 5.883], [1.083, 5.178, 8.47], [6.45, 5.825, 8.001], [5.37, 0.556, 8.03], [6.471, 8.763, 16.229], [9.891, 2.804, 18.264], [7.511, 4.226, 21.113], [1.648, 3.138, 17.574], [4.137, 10.434, 14.004], [8.429, 9.137, 15.482], [7.512, 8.007, 22.492], [0.516, 6.76, 20.91], [4.012, 4.232, 21.122], [5.762, 5.342, 21.396], [4.01, 8.01, 22.497], [2.37, 0.304, 19.081], [5.762, 0.098, 21.404], [0.512, 4.231, 21.122], [9.261, 1.461, 22.884], [4.47, 2.102, 14.476], [2.261, 1.466, 22.892], [4.011, 2.762, 22.516], [5.762, 1.463, 22.882], [0.403, 4.743, 18.348], [7.348, 4.933, 18.148], [9.391, 0.308, 19.269], [2.262, 9.158, 22.928], [2.262, 3.91, 22.935], [5.711, 0.428, 19.279], [8.672, 1.469, 15.965], [9.258, 3.906, 22.934], [0.514, 9.485, 21.112], [4.004, 1.512, 20.929], [4.546, 1.954, 17.148], [2.26, 6.715, 22.875], [2.262, 6.533, 15.402], [7.51, 1.508, 20.927], [9.136, 5.175, 19.158], [1.691, 2.541, 15.14], [5.755, 5.554, 19.135], [3.796, 4.934, 17.17], [3.812, 6.181, 18.665], [3.702, 8.518, 14.05], [4.0, 6.761, 20.911], [0.989, 2.025, 13.291], [0.514, 8.008, 22.496], [5.764, 9.154, 22.924], [2.262, 0.104, 21.409], [7.512, 9.481, 21.105], [2.781, 7.6, 17.754], [7.93, 6.464, 16.821], [4.01, 9.485, 21.112], [0.58, 1.3, 18.835], [0.511, 2.761, 22.516], [7.541, 1.126, 18.881], [9.263, 6.711, 22.864], [3.274, 3.27, 16.255], [9.262, 5.342, 21.396], [2.261, 5.348, 21.4], [4.11, 0.144, 18.03], [5.696, 6.984, 15.41], [5.765, 3.908, 22.934], [7.152, 2.862, 18.093], [1.253, 4.094, 13.187], [5.76, 6.714, 22.862], [0.513, 1.513, 20.929], [7.512, 2.759, 22.512], [2.149, 5.296, 19.284], [5.051, 8.956, 17.575], [9.26, 9.151, 22.922], [9.781, 2.826, 14.098], [3.97, 6.609, 14.425], [9.263, 0.098, 21.405], [3.031, 0.04, 16.035], [7.51, 6.754, 20.908], [10.356, 2.633, 16.115], [9.515, 6.352, 16.368], [8.53, 10.45, 16.246], [6.965, 5.838, 15.567], [7.415, 10.342, 17.337], [3.912, 4.438, 14.496], [9.78, 5.186, 13.616], [7.666, 5.558, 14.185], [0.95, 0.221, 14.325], [1.422, 4.327, 11.718], [9.842, 6.963, 14.926], [0.365, 6.585, 17.349], [6.917, 4.845, 13.012], [9.345, 8.383, 14.491], [6.565, 2.267, 15.762], [5.3, 10.124, 12.416], [5.788, 10.327, 15.186], [6.564, 4.441, 16.275], [1.784, 2.883, 11.173]]}, "structure_after_r2SCAN": {"cell_angstrom": [10.5, 10.5, 28.0], "elements": "O O Si Si Si Si O Si O O O Si O O O O O O O O Si Si Si Si O O O O O O O Si O O O O O O Si O Si O O O Si Si Si Si O O Si Si Si O O O Si O O O O O O Si Si Si O O O O O O Hf O O O Hf O Hf O O Hf Hf O Hf O O O O Hf O Hf Hf O O O O O O O O O O O O O O O O Hf O O Hf Hf O Hf O O O O Hf Hf Hf O Hf Hf Hf Hf O O O O O O Hf O O O O Hf Hf O O Hf Be Be Be O O Th O O Be O O Be Be Th O O O O", "tags": "010000111110011101010010010000100010011011011011111011111011000100110000112111222221222122211122112221212111111212222112121212211211222112112121111111111111111111", "positions_angstrom": [[1.488, 1.186, 6.865], [3.714, 1.461, 9.853], [5.208, 3.607, 6.209], [2.001, 6.512, 8.43], [0.108, 1.765, 7.559], [2.524, 10.424, 6.639], [4.236, 3.09, 11.923], [5.564, 9.103, 11.222], [2.823, 0.983, 12.382], [9.823, 4.387, 16.204], [6.342, 3.243, 13.541], [10.142, 4.735, 7.859], [2.964, 9.984, 8.158], [9.642, 8.958, 10.396], [4.635, 9.463, 9.966], [7.109, 9.165, 10.807], [0.076, 7.246, 5.065], [0.571, 0.496, 16.776], [6.92, 10.474, 6.077], [5.345, 7.528, 11.374], [5.449, 0.636, 6.411], [6.545, 5.991, 6.35], [4.679, 6.105, 11.453], [3.738, 6.014, 6.074], [5.057, 3.62, 7.825], [6.792, 3.835, 9.745], [7.717, 6.801, 5.594], [5.443, 2.107, 5.732], [2.614, 6.814, 5.241], [1.752, 9.341, 5.707], [2.295, 7.152, 9.846], [5.653, 4.68, 8.888], [9.348, 0.839, 7.05], [1.266, 7.563, 7.433], [3.148, 6.349, 12.103], [9.539, 5.99, 7.038], [3.376, 6.123, 7.659], [1.258, 8.409, 11.84], [8.265, 4.076, 10.405], [9.103, 8.836, 6.18], [1.772, 6.953, 11.36], [0.229, 1.615, 9.164], [10.342, 3.314, 7.079], [9.53, 8.87, 13.123], [4.722, 3.236, 13.466], [9.23, 7.217, 5.994], [3.172, 2.076, 11.229], [1.574, 7.171, 16.614], [4.675, 5.319, 10.03], [9.163, 4.587, 9.151], [9.778, 1.449, 10.463], [4.172, 0.146, 9.036], [10.352, 9.27, 11.85], [9.255, 2.87, 11.026], [8.023, 4.902, 11.777], [0.964, 8.579, 16.077], [1.492, 10.067, 15.781], [7.96, 9.428, 8.274], [0.017, 0.52, 11.671], [8.421, 0.732, 10.024], [6.523, 4.466, 5.783], [3.907, 4.44, 5.646], [3.986, 0.092, 5.891], [8.261, 9.635, 9.838], [1.427, 7.761, 5.817], [8.323, 10.082, 6.848], [5.368, 5.421, 12.734], [0.74, 5.718, 11.479], [5.176, 6.732, 5.883], [1.083, 5.178, 8.47], [6.45, 5.825, 8.001], [5.37, 0.556, 8.03], [6.316, 8.659, 16.119], [10.002, 2.52, 18.261], [7.433, 3.922, 21.083], [1.614, 3.188, 17.365], [3.903, 10.28, 13.956], [8.345, 8.941, 15.492], [7.434, 7.702, 22.462], [0.438, 6.456, 20.88], [3.933, 3.927, 21.092], [5.684, 5.038, 21.366], [3.932, 7.705, 22.468], [2.284, 0.033, 19.061], [5.684, -0.206, 21.374], [0.434, 3.926, 21.092], [9.183, 1.157, 22.854], [4.403, 1.913, 14.426], [2.182, 1.161, 22.862], [3.933, 2.457, 22.486], [5.684, 1.159, 22.852], [0.384, 4.556, 18.354], [7.285, 4.704, 18.139], [9.249, -0.041, 19.207], [2.184, 8.854, 22.899], [2.183, 3.606, 22.905], [5.652, 0.173, 19.266], [8.697, 1.28, 15.885], [9.18, 3.602, 22.904], [0.436, 9.18, 21.082], [3.926, 1.208, 20.899], [4.479, 1.787, 17.138], [2.182, 6.411, 22.845], [2.244, 6.357, 15.379], [7.432, 1.204, 20.897], [9.073, 4.871, 19.141], [1.712, 2.35, 15.084], [5.68, 5.286, 19.127], [3.813, 4.85, 17.103], [3.77, 6.019, 18.657], [3.718, 8.323, 14.026], [3.921, 6.456, 20.882], [1.06, 1.924, 13.252], [0.435, 7.704, 22.467], [5.686, 8.85, 22.894], [2.184, -0.2, 21.38], [7.434, 9.176, 21.076], [2.683, 7.424, 17.762], [7.91, 6.186, 16.832], [3.932, 9.181, 21.082], [0.438, 0.887, 18.82], [0.433, 2.457, 22.486], [7.442, 0.892, 18.863], [9.185, 6.407, 22.834], [3.27, 3.174, 16.23], [9.183, 5.037, 21.366], [2.183, 5.044, 21.371], [4.04, -0.048, 18.03], [5.69, 6.792, 15.424], [5.686, 3.603, 22.905], [7.174, 2.632, 18.064], [1.274, 3.963, 13.15], [5.682, 6.41, 22.832], [0.435, 1.209, 20.899], [7.433, 2.455, 22.482], [2.134, 5.061, 19.255], [4.999, 8.759, 17.557], [9.182, 8.847, 22.892], [9.828, 2.599, 14.027], [3.984, 6.424, 14.431], [9.185, -0.206, 21.375], [3.065, -0.245, 16.125], [7.432, 6.45, 20.878], [10.384, 2.469, 16.083], [9.453, 6.111, 16.339], [8.437, 10.292, 16.182], [6.929, 5.628, 15.602], [7.224, 10.315, 17.176], [3.87, 4.27, 14.426], [9.712, 4.971, 13.616], [7.626, 5.353, 14.214], [1.407, -0.033, 14.212], [1.405, 4.278, 11.689], [9.776, 6.778, 14.895], [0.316, 6.354, 17.303], [6.839, 4.752, 13.018], [9.3, 8.216, 14.508], [6.524, 2.032, 15.739], [5.189, 10.041, 12.44], [5.628, 10.193, 15.104], [6.473, 4.207, 16.263], [1.785, 2.906, 11.033]]}, "run_times": ["melt and quench of 2 cells with the learned potential PET-MAD, 64 runs (162 atoms): 2,350 to 7,315 s each on 4 vCPUs (AMD EPYC, Intel Xeon).", "r²SCAN relaxation, 128 runs (162 atoms): 141 to 1,270 s each on 16 vCPUs (AMD EPYC, Intel Xeon).", "HSE06 single point, 4 runs (162 atoms): 645 to 1,052 s each on 16 vCPUs (AMD EPYC, Intel Xeon)."]}